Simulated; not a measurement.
{"formula": "CaWON2", "space_group": "Pmc2_1", "property": "surface energy and band edges", "of": {"face": "(0 1 1)", "terminations": ["O, with W at 0.12 Å beneath it as cut", "O, with Ca at 0.18 Å beneath it as cut"]}, "method": {"name": "r²SCAN on a slab", "program": "dft"}, "notes": ["The cut breaks 6.6 Ca–O (2.46 Å), 3.3 Ca–N (2.45 Å), 3.3 W–N (1.79 Å) and 3.3 W–O (1.91 Å) bonds per nm², for the two new faces together.", "The slab's two sides differ, so its energy and stress are their means, and any pair of numbers is in the order of the terminations.", "The slab is bare and stoichiometric. A learned potential (PET-OMat) chose its cut.", "The values leave out spin–orbit coupling.", "The remaining notes are on the crystal's structure and ground state.", "The gap in r²SCAN is typically 20 to 30% too narrow, by our tests."], "caution": "Some of these results are doubtful; see the notes after them.", "values": {"mean_surface_energy_J_per_m2": null, "ionisation_energy_eV": null, "electron_affinity_eV": null}, "structure": {"cell": {"a": 3.626, "b": 6.101, "c": 5.801}, "sites": [["Ca", "2a", 0, 0.1614, 0], ["W", "2b", 0.5, 0.3154, 0.4797], ["O", "2b", 0.5, 0.1027, 0.7203], ["N", "2a", 0, 0.2299, 0.4074], ["N", "2b", 0.5, 0.431, 0.1347]], "relaxed_in": "r²SCAN", "starting_structure": "a calculated one from the Open Quantum Materials Database", "slab": {"atoms": 50, "thickness_A": 21.0, "surface_cell": {"a": 3.63, "b": 8.42, "gamma": 90.0}}}, "ground_state": {"method": "r²SCAN", "program": "dft", "energy_above_hull_meV_per_atom": 0, "magnetic_order": "none"}, "notes_on_the_results": {"notes": ["As cut, the slab has an electric field inside, from a polar cut or from charge that passes between its sides, and it wasn't relaxed. Another termination of this face needn't have one. Such a field tilts a slab's levels, and makes its energy depend on its thickness. So its figures are unreliable, and none is given as a value."], "on_the_method": {"known_error": "None applies, since it gives no value."}}, "run_times": {"this_property": ["The learned potential PET-OMat, first guess at the structure, which DFT may not use (10 atoms): 13 s on 4 vCPUs (AMD EPYC).", "The learned potential PET-OMat, screening and relaxations of candidate slabs, 4 runs (at most 128 atoms): from 2.0 min (1 face) to 12 min (12 faces) on 16 vCPUs, summing to 19 min.", "r²SCAN relaxation in a fixed cell, 4 runs (cell with vacuum): from 12 s (40 atoms, 15 k-points, 5 steps) to 39 s (40 atoms, 9 k-points, 16 steps) on 16 vCPUs (AMD EPYC), summing to 92 s.", "r²SCAN single point, 7 runs: from 14 s (10 atoms, 108 k-points) to 52 s (40 atoms, 6 k-points, cell with vacuum) on 4 vCPUs, summing to 2.9 min.", "r²SCAN single point, 9 runs: from 12 s (40 atoms, 12 k-points, cell with vacuum) to 71 s (50 atoms, 105 k-points, cell with vacuum) on 16 vCPUs (AMD EPYC), summing to 4.4 min.", "r²SCAN single point with band energies, 2 runs (cell with vacuum): 36 s (40 atoms, 24 k-points, bands at 33 k-points) and 50 s (60 atoms, 12 k-points, bands at 22 k-points) on 16 vCPUs (AMD EPYC).", "r²SCAN single point with band energies, 2 runs (10 atoms, bands at 1 k-point): 5 s (64 k-points) and 10 s (54 k-points) on 4 vCPUs.", "HSE06 single point with band energies (10 atoms, 64 k-points, bands at 4 k-points): 12 s on 16 vCPUs (AMD EPYC).", "HSE06 single point, 2 runs (cell with vacuum): 50 s (40 atoms, 6 k-points) and 65 s (30 atoms, 12 k-points) on 16 vCPUs.", "Together these used 7.7 vCPU-hours.", "These runs were for 4 cuts of its faces together."]}}